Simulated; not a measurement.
{"formula": "Os", "space_group": "P6_3/mmc", "property": "the thermal expansion, the Grüneisen parameter, and the volume and bulk modulus when warm", "method": {"name": "quasi-harmonic phonons, starting from the crystal as relaxed in r²SCAN", "program": "The DFT code; the learned potential PET-OMAD; the learned potential PET-MAD; the learned potential PET-OMat", "settings": {"functional": "r2SCAN", "axes": false}, "run_in": "r²SCAN", "by_quantity": ["bulk modulus: r²SCAN, Reuss's bound at 300 K", "Grüneisen parameter: r²SCAN, quasi-harmonic to first order, at 300 K", "heat capacity: r²SCAN, quasi-harmonic to first order, at constant pressure, with the electrons' part, if any, at 300 K", "linear thermal expansion: r²SCAN, quasi-harmonic to first order, at 300 K; a mean over directions", "mean linear thermal expansion: r²SCAN, quasi-harmonic to first order; a mean over directions"], "in_general": "Phonons at a few wavevectors are calculated with the crystal pulled and pushed, after relaxing it in the chosen functional. Grüneisen's relation gives the expansion, at the volume of 0 K. Further anharmonicity and magnetic disorder are left out. For 50 simple crystals at 300 K, PBEsol and r²SCAN were typically 5–10% off measurement, and one time in ten a quarter off (Adachi, 2009; Corruccini and Gniewek, 1961; others). The DFT code gives the forces and stresses. Our own scripts take the compliance and the phonons by finite differences, and sum over the modes. Learned potentials, on structures that they relaxed, usually guide the choice of wavevectors and swelling.", "caveats": ["Learned potentials only chose its wavevectors and screened its stability.", "This first-order formula was chosen here over the full quasi-harmonic one because it matched measured expansions better, and this crystal may have been among those compared."]}, "structure": {"cell": {"a": 2.738, "c": 4.316}, "sites": [["Os", "2c", "1/3", "2/3", 0.25]], "relaxed_in": "r²SCAN", "starting_structure": "a measured one from the Crystallography Open Database"}, "values": {"mean_linear_thermal_expansion_at_300_K_by_r²SCAN_in_10⁻⁶/K": 4.8, "mean_linear_thermal_expansion_from_300_to_1000_K_by_r²SCAN_in_10⁻⁶/K": 5.1, "mean_Grüneisen_parameter_at_300_K_by_r²SCAN": 2.15, "thermal_pressure_coefficient_at_300_K_by_r²SCAN_in_MPa/K": 6.11, "Reuss_bulk_modulus_at_300_K_by_r²SCAN_in_GPa": "419.0 (and 427.3 at 0 K without vibrations)", "heat_capacity_at_constant_pressure_at_300_K_by_r²SCAN_in_J/(K·mol_of_atoms)": 24.2, "volume_at_300_K_with_vibrations_by_r²SCAN_in_Å³_per_atom": "14.08 (and 14.01 without them)", "mean_linear_thermal_expansion_at_300_K_in_the_full_quasi-harmonic_approximation_by_r²SCAN_in_10⁻⁶/K": 4.9, "share_of_the_positive_part_of_the_expansion_at_300_K_that_modes_with_a_negative_Grüneisen_parameter_cancel_by_r²SCAN_in_%": 0}, "notes_on_the_results": {"notes": ["Thermal expansion, quasi-harmonic to first order, in the DFT code with r²SCAN. The phonons are frozen waves at 4 special wavevectors, in supercells of up to 8 atoms, with the crystal pulled and pushed by up to 0.8%. The wavevectors were chosen by the learned potentials PET-OMAD and PET-MAD, which give 4.9 and 4.5 × 10⁻⁶/K for the mean coefficient, on structures that the potentials relaxed and DFT didn't. In our tests such a set typically missed a denser one's mean coefficient by 1%, and one time in ten by 4%.", "At 300 K the mean linear coefficient is 4.8 × 10⁻⁶/K. The mean coefficient is 3.1 at 100 K, 4.5 at 200 K, 4.9 at 400 K, 5.0 at 500 K, 5.1 at 700 K, 5.2 at 1000 K and 5.2 at 1300 K, and averages 5.1 from 300 to 1000 K. The modes and the stiffness are kept as at 0 K, so a real crystal's coefficient usually rises further when hot.", "At 300 K the coefficient is the mean Grüneisen parameter, 2.15, times the heat capacity, 2.84 J/(K cm³), over three times the bulk modulus, 424.1 GPa by Reuss's bound, all at the volume that zero-point motion gives at 0 K. The first two multiply to the thermal pressure coefficient, by which the pressure rises at fixed volume: 6.11 MPa/K. The full quasi-harmonic approximation, which lets the crystal soften as it swells and here, as a simplification, takes each frequency as a straight line in the strain, gives 4.9 × 10⁻⁶/K, which is no surer.", "The lowest third of the modes, at 126 cm⁻¹ on average, have a Grüneisen parameter of 2.01, and add 1.5 × 10⁻⁶/K to the mean coefficient. For the middle third (174 cm⁻¹) those are 2.09 and 1.5, and for the highest (204 cm⁻¹) 2.41 and 1.7. In our test, a finer set of wavevectors typically moved such a parameter by under 0.1, but by up to 0.4, and a frequency by up to 6%. The electrons add 0.1 × 10⁻⁶/K to the mean coefficient. No mode at these wavevectors has a negative Grüneisen parameter.", "Zero-point motion changes the static crystal's volume by +0.18%, and warming to 300 K by a further +0.30%, which makes 14.08 Å³ per atom. That takes the bulk modulus from the static crystal's 427.3 GPa to 419.0. The heat capacity at 300 K is 24.0 J/(K·mol of atoms) at constant volume, and 24.2 at constant pressure. Of each, 0.4 is the electrons'.", "The calculated modes' frequencies follow, in cm⁻¹ at the volume of 0 K, with each one's Grüneisen parameter under an even pressure in brackets. At q = (0, 0, 1/4), which stands for 6.2% of the zone: 2 × 62 (1.40), 114 (1.90), 2 × 157 (1.43), 198 (2.80). At q = (1/4, 0, 1/4), which stands for 37.5% of the zone: 114 (1.84), 123 (1.64), 175 (2.28), 178 (1.62), 190 (2.12), 217 (2.29). At q = (1/2, 0, 1/4), which stands for 18.8% of the zone: 124 (2.20), 128 (2.71), 158 (2.82), 174 (1.99), 196 (2.61), 202 (2.71). At q = (1/4, 1/4, 1/4), which stands for 37.5% of the zone: 137 (2.13), 159 (2.45), 173 (2.03), 190 (2.43), 205 (2.50), 209 (2.17). Here q is in the reciprocal axes of the conventional cell.", "In DFT the crystal is stable at the wavevectors that were calculated, near the volume that zero-point motion gives it, and hasn't been tested elsewhere. The electrons are smeared by 0.25 eV, which can hide an instability that comes from states near the Fermi level. The crystal is stable throughout the zone in the learned potentials PET-OMAD, PET-MAD and PET-OMat, on structures that the potentials relaxed and DFT didn't. Left out are defects, melting and other changes of phase, and any anharmonicity beyond the modes' shift with strain."], "on_the_method": {"caveats": ["The wavevectors were chosen by the learned potentials PET-OMAD and PET-MAD, which give 4.9 and 4.5 × 10⁻⁶/K for the mean coefficient, on structures that the potentials relaxed and DFT didn't. In our tests such a set typically missed a denser one's mean coefficient by 1%, and one time in ten by 4%.", "For the middle third (174 cm⁻¹) those are 2.09 and 1.5, and for the highest (204 cm⁻¹) 2.41 and 1.7. In our test, a finer set of wavevectors typically moved such a parameter by under 0.1, but by up to 0.4, and a frequency by up to 6%."]}}, "run_times": {"this_calculation": ["The learned potential PET-OMAD, relaxation, and quasi-harmonic phonons in supercells (2-atom unit cell): 24 s on 4 vCPUs (AMD EPYC).", "The learned potential PET-MAD, relaxation, and quasi-harmonic phonons in supercells (2-atom unit cell): 31 s on 4 vCPUs (AMD EPYC).", "The learned potential PET-OMat, relaxation, and quasi-harmonic phonons in supercells (2-atom unit cell): 23 s on 4 vCPUs (AMD EPYC).", "r²SCAN single point, 19 runs: from 4 s (2 atoms, 10,000 k-points) to 97 s (8 atoms, 288 k-points) on 4 vCPUs, summing to 16 min.", "r²SCAN single point (8 atoms, 288 k-points): 3 s on one H100 GPU.", "Together these used 69 vCPU-minutes and 3 s of an H100."]}}